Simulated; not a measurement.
{"formula": "Ba2YInO5", "space_group": "Cmc2_1", "property": "relaxed structure and formation energy", "method": {"name": "r²SCAN", "program": "dft", "known_error": "On oxides and halides in our tests, it missed measured formation enthalpies by 0.07 eV per atom and volumes by 1% on average. Its competing phases and elements may have used any of our builds. Put on one zero, their energies agreed within 0.13 meV per atom in nine of ten, but about one magnetic run in fifty ended in another state."}, "notes": ["A learned potential took the relaxation's first steps, and DFT finished it. No distortion of lower symmetry was looked for, except any that an order of spins or orbitals brings, so the crystal may be unstable against one.", "The hull is built from a list of measured and predicted phases of these elements, in the same method. Most of those were relaxed by a learned potential and then loosely by DFT, which in a few left the potential's cell as it was.", "In our tests the cohesive energies of 22 transition metals missed by 0.4 eV per atom on average, and a compound carries its elements' errors in proportion.", "A label such as Ba1 counts that element's sites, in the structure's order.", "The formation energy is relative to bcc Ba, hcp Y (ferromagnetic in r²SCAN, unlike the real metal; the moments lower that metal by about 40 meV per Y atom), tetragonal In and O₂ molecules.", "Our list of phases has no other structure of this formula, so none was compared.", "The gap in r²SCAN is typically 20 to 30% too narrow, by our tests."], "structure": {"cell": {"a": 3.579, "b": 14.394, "c": 11.633}, "sites": [["Ba", "4a", 0, 0.1033, 0], ["Ba", "4a", 0, 0.1434, 0.3968], ["Y", "4a", 0, 0.2171, 0.6766], ["In", "4a", 0, 0.4766, 0.2319], ["O", "4a", 0, 0.055, 0.6467], ["O", "4a", 0, 0.2782, 0.0497], ["O", "4a", 0, 0.3186, 0.2963], ["O", "4a", 0, 0.3722, 0.6927], ["O", "4a", 0, 0.4912, 0.9044]], "relaxed_in": "r²SCAN", "before_relaxation": {"source": "a calculated one from the Alexandria database", "space_group": "Cmc2_1", "cell": {"a": 3.626, "b": 14.541, "c": 11.826}, "sites": [["Ba", "4a", 0, 0.1021, 0], ["Ba", "4a", 0, 0.144, 0.3925], ["Y", "4a", 0, 0.2174, 0.6719], ["In", "4a", 0, 0.4757, 0.2303], ["O", "4a", 0, 0.0549, 0.6443], ["O", "4a", 0, 0.2783, 0.0457], ["O", "4a", 0, 0.317, 0.2907], ["O", "4a", 0, 0.3718, 0.6897], ["O", "4a", 0, 0.4917, 0.9016]]}}, "values": {"formation_energy_eV_per_atom": -2.828, "energy_above_hull_meV_per_atom": 41, "cohesive_energy_eV_per_atom": 5.58, "band_gap_eV": 3.08, "gap_is_direct": true, "least_direct_gap_eV": 3.08, "density_g_per_cm3": 6.19, "volume_Å3_per_atom": 16.64, "magnetic_order": "none", "dimensions_of_bonding": 3, "is_polar": true, "nearest_neighbours_Å": {"In–O": 2.06, "Y–O": 2.24, "Ba–O": 2.58}, "neighbours": {"Ba1 and Ba2": "8 O at 2.58 to 3.18 Å", "Y": "6 O (1 at 2.24, 4 at 2.32 and 1 at 2.36 Å) [YO₆ octahedron, angles 78 to 101°]", "In": "5 O at 2.06 to 2.39 Å [InO₅ trigonal bipyramid]", "O1": "2 In at 2.10 Å (117° apart), 1 Y at 2.36 Å and 2 Ba at 2.85 and 3.17 Å", "O2": "2 Y at 2.32 Å (101° apart) and 3 Ba (1 at 2.58 and 2 at 2.76 Å)", "O3": "2 Y at 2.32 Å, 1 In at 2.39 Å and 3 Ba (1 at 2.78 and 2 at 3.18 Å)", "O4": "1 In at 2.22 Å, 1 Y at 2.24 Å and 4 Ba (2 at 2.89 and 2 at 2.98 Å)", "O5": "1 In at 2.06 Å and 4 Ba (2 at 2.64 and 2 at 2.65 Å)"}, "shortest_distances_of_other_pairs_Å": {"Y–In": 3.38, "Ba–Y": 3.42, "Ba–In": 3.56, "Ba–Ba": 3.58, "Y–Y": 3.58, "In–In": 3.58}, "lowest_mixture_of_other_formulas": [{"formula": "Ba3In2O6", "space_group": "I4/mmm", "share_of_atoms": 0.611, "formation_energy_eV_per_atom": -2.413, "structure_is_from": "the Materials Project"}, {"formula": "BaY2O4", "space_group": "Pnma", "share_of_atoms": 0.389, "formation_energy_eV_per_atom": -3.585, "structure_is_from": "the Materials Project"}], "energy_above_that_mixture_meV_per_atom": 41}, "notes_on_the_results": {"notes": ["Through its 8 O, Ba1 shares faces with 3 Ba, edges with 3 Ba, 3 Y and 4 In, and corners with 4 Ba and 3 Y. Through its 8 O, Ba2 shares faces with 3 Ba and 1 Y, edges with 3 Ba, 2 Y and 2 In, and corners with 4 Ba, 2 Y and 3 In. Through its 6 O, Y shares a face with 1 Ba, edges with 5 Ba, 2 Y and 2 In, and corners with 5 Ba and 1 In. Through its 5 O, In shares edges with 6 Ba and 2 Y, and corners with 3 Ba, 1 Y and 2 In (In–O–In 117°).", "No moments survive from a start with parallel spins.", "The band gap is direct, at Γ."]}, "run_times": {"relaxation_and_ground_state": ["The learned potential PET-MAD, first guess at the structure, which DFT may not use (18 atoms): 15 s on 4 vCPUs (Intel Xeon).", "r²SCAN single point, 2 runs (18 atoms): 29 s (40 k-points, spin-polarised) and 40 s (180 k-points) on 4 vCPUs (AMD EPYC).", "r²SCAN relaxation (18 atoms, 40 k-points, 6 steps): 13 s on 16 vCPUs (AMD EPYC).", "r²SCAN single point with band energies (18 atoms, 40 k-points, bands at 66 k-points): 17 s on 16 vCPUs (AMD EPYC).", "r²SCAN single point with band energies (18 atoms, 40 k-points, bands at 4 k-points): 19 s on 4 vCPUs (AMD EPYC).", "Together these used 15 vCPU-minutes."]}}